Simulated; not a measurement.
{"formula": "(NO2)AsF6", "space_group": "C2/m", "property": "relaxed structure and formation energy", "method": {"name": "r²SCAN+rVV10", "program": "dft", "known_error": "On crystals of molecules or chains in our tests, it missed measured formation enthalpies by 0.07 eV per atom and volumes by 3% on average; but in 131 F-rich crystals, r²SCAN+rVV10, mostly without a U, made every volume smaller than the measured one, by 6% on average. Its competing phases and elements may have used any of our builds. Put on one zero, their energies agreed within 0.13 meV per atom in nine of ten, but about one magnetic run in fifty ended in another state."}, "notes": ["The hull is built from a list of measured and predicted phases of these elements, in the same method. Most of those were relaxed by a learned potential and then loosely by DFT, which in a few left the potential's cell as it was.", "The cohesive energy is relative to free atoms, and not to free molecules.", "A label such as F1 counts that element's sites, in the structure's order.", "In a crystal of molecules, the gap in r²SCAN+rVV10 was typically 35 to 45% narrower than by G₀W₀ in our tests."], "caution": "Some of these results are doubtful; see the notes after them.", "values": {"formation_energy_eV_per_atom": -1.689, "energy_above_hull_meV_per_atom": 0, "cohesive_energy_eV_per_atom": 3.58, "band_gap_eV": 4.16, "gap_is_direct": false, "least_direct_gap_eV": 4.2, "density_g_per_cm3": 3.26, "volume_Å3_per_atom": 11.98, "magnetic_order": "none", "dimensions_of_bonding": 0, "is_polar": false, "nearest_neighbours_Å": {"N–O": 1.12, "As–F": 1.74}, "neighbours": {"As": "6 F at 1.74 Å [AsF₆ octahedron]", "N": "2 O at 1.12 Å (180° apart)", "O": "1 N at 1.12 Å", "F1": "1 As at 1.74 Å", "F2": "1 As at 1.74 Å"}, "lowest_mixture_of_other_formulas": [{"formula": "AsF5", "space_group": "P6_3/mmc", "share_of_atoms": 0.6, "formation_energy_eV_per_atom": -2.247, "structure_is_from": "the Materials Project"}, {"formula": "NO2F", "space_group": "Cc", "share_of_atoms": 0.4, "formation_energy_eV_per_atom": -0.532, "structure_is_by_analogy": true}], "energy_above_that_mixture_meV_per_atom": -128}, "structure": {"cell": {"a": 6.436, "b": 7.062, "c": 5.337, "beta": 98.92}, "sites": [["As", "2a", 0, 0, 0], ["N", "2d", 0, 0.5, 0.5], ["O", "4i", 0.3421, 0, 0.5614], ["F", "4i", 0.2733, 0, 0.0439], ["F", "8j", -0.005, 0.1729, 0.7668]], "relaxed_in": "r²SCAN+rVV10", "before_relaxation": {"source": "a calculated one from the Materials Project", "space_group": "C2/m", "cell": {"a": 6.504, "b": 7.386, "c": 6.141, "beta": 96.8}, "sites": [["As", "2a", 0, 0, 0], ["N", "2d", 0, 0.5, 0.5], ["O", "4i", 0.3718, 0, 0.6113], ["F", "4i", 0.2371, 0, 0.176], ["F", "8j", 0.0975, 0.1691, 0.8357]]}}, "notes_on_the_results": {"notes": ["DFT reaches this structure both by itself and after a learned potential has taken the relaxation's first steps. No distortion of lower symmetry was looked for, except any that an order of spins or orbitals brings, so the crystal may be unstable against one.", "The crystal's relaxation moved far from the starting structure.", "The strongest bonds, judged by their lengths, form separate AsF₆ and NO₂ groups, and the shortest contact between those is N–F at 2.64 Å.", "The formation energy is relative to grey As, N₂ molecules, O₂ molecules and F₂ molecules.", "Another structure of this formula, one from the Materials Project in space group Cmmm, lies 3 meV per atom below the crystal, which counts as a tie, and has nearly the same volume.", "No moments survive from a start with parallel spins.", "The band gap is indirect, from Γ to the zone-boundary point k = (0, 1, 0). The least direct gap lies at the zone-boundary point k = (0, 1, 0). Here k is in the reciprocal axes of the conventional cell."]}, "run_times": {"relaxation_and_ground_state": ["r²SCAN+rVV10 single point, 2 runs (10 atoms, spin-polarised): 4 s (75 k-points) and 7 s (60 k-points) on 4 vCPUs.", "r²SCAN+rVV10 relaxation, 2 runs (10 atoms): 6 s (360 k-points, 2 steps) and 8 s (75 k-points, 10 steps) on 16 vCPUs (AMD EPYC).", "r²SCAN+rVV10 relaxation, 2 runs (10 atoms, 45 k-points): 4 s (2 steps) and 10 s (9 steps) on 4 vCPUs.", "r²SCAN+rVV10 single point with band energies, 2 runs (10 atoms, 75 k-points): 12 s (bands at 32 k-points) and 26 s (bands at 146 k-points) on 4 vCPUs (Intel Xeon).", "Together these used 7.9 vCPU-minutes."]}}